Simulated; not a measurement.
{"formula": "TiRh3", "space_group": "Pm-3m", "property": "relaxed structure and ground state", "method": {"name": "vdW-DF-cx", "program": "VASP 6.6.1", "in_general": "The crystal is relaxed with density functional theory in VASP, a plane-wave PAW code, using vdW-DF-cx, a nonlocal van der Waals functional, with spin. DFT starts from a learned potential's guess (PET-MAD or PET-OMat) where that lies near the starting structure, and from the starting structure too where the guess goes far. A few collinear magnetic orders are tried wherever a moment survives, and the relaxation keeps the starting symmetry unless such an order lowers it. All this is at 0 K, for perfectly ordered crystals, without zero-point energy, spin–orbit coupling or a Hubbard U. VASP gives the energies, forces and stresses, and our own optimiser moves the atoms and the cell, with the stress corrected for the finite cutoff."}, "values": {"volume_Å3_per_atom": 13.78, "density_g_per_cm3": 10.74, "formation_energy_eV_per_atom": -0.64, "band_gap_eV": 0.0, "magnetic_order": "none"}, "structure": {"cell": {"a": 3.806}, "sites": [["Ti", "1a", 0, 0, 0], ["Rh", "3c", 0, 0.5, 0.5]], "relaxed_in": "vdW-DF-cx", "starting_structure": "a measured one from the Crystallography Open Database", "before_relaxation": {"space_group": "Pm-3m", "cell": {"a": 3.822}, "sites": [["Ti", "1a", 0, 0, 0], ["Rh", "3c", 0, 0.5, 0.5]]}}, "measured": ["Measured at an unlisted temperature: a = 3.822 Å (Transactions of the American Institute of Mining, Metallurgical and Petroleum Engineers 215, 976, 1959; COD 1537861). The relaxed volume is 1.2% smaller."], "notes_on_the_results": {"notes": ["Relaxed TiRh₃: space group Pm-3m, 4 atoms in the primitive cell, 13.78 Å³ per atom, 10.74 g/cm³", "Neighbours: Ti has 12 Rh at 2.69 Å [cuboctahedron]. Rh has 4 Ti at 2.69 Å and 8 Rh at 2.69 Å [cuboctahedron]. The shortest Ti–Ti distance is 3.81 Å.", "Formation energy: −0.640 eV per atom, from ω-Ti (space group P6/mmm; vdW-DF-cx puts this form 14 meV per atom lower than hcp Ti) and fcc Rh (space group Fm-3m).", "Magnetism: no moments. No lower state came from starting with parallel spins.", "Band gap (vdW-DF-cx): none, so it is a metal. The density of states at the Fermi level, averaged over about 0.1 eV, is 0.87 per eV per atom."]}, "run_times": {"this_calculation": ["VASP, vdW-DF-cx single point, 3 runs (4 atoms, light settings): from 20 s (500 k-points) to 38 s (500 k-points, spin-polarised) on 16 vCPUs (AMD EPYC), summing to 79 s.", "The learned potential PET-OMat, finite-difference Hessian to precondition DFT's relaxation, 2 runs (4 atoms): 7 s each on 4 vCPUs (Intel Xeon).", "VASP, vdW-DF-cx relaxation, 2 runs (4 atoms, 3 steps): 64 s (500 k-points) and 1.9 min (2,048 k-points) on 16 vCPUs (AMD EPYC).", "VASP, vdW-DF-cx single point with band energies (4 atoms, 864 k-points, bands at 85 k-points): 44 s on 16 vCPUs (AMD EPYC).", "Together these used 81 vCPU-minutes."]}}